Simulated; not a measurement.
{"formula": "SiO2", "space_group": "C222_1", "property": "elastic stiffness", "method": {"name": "r²SCAN, from the stresses under strains of about 1% with the atoms relaxed, at 0 K", "program": "dft", "known_error": "In our tests of r²SCAN on semiconductors and insulators without moments, the bulk modulus was typically 6% from the measured one (167 crystals), and the shear modulus 4%, mostly too high (57)."}, "notes": ["The constants are the independent ones, in Voigt's notation, with x along a and y in the plane of a and b.", "The first three moduli are a polycrystal's, as Hill's means of Reuss's and Voigt's bounds, and they give the sound speeds and the Debye temperature. The hydrostatic bulk modulus is a single crystal's, in the limit of zero pressure. The minimum conductivity is Cahill's estimate of what vibrations alone would carry in the same solid fully disordered, at high temperature, and isn't the crystal's.", "An elastically stable crystal can still have unstable vibrations.", "The remaining notes are on the crystal's structure and ground state.", "The gap in r²SCAN is typically 20 to 30% too narrow, by our tests."], "caution": "The crystal's structure or ground state is in some doubt; see the notes after the results.", "structure": {"cell": {"a": 4.933, "b": 8.82, "c": 8.209}, "sites": [["Si", "8c", 0.0906, 0.1639, 0.4372], ["O", "4a", 0.809, 0, 0], ["O", "4b", 0, 0.1542, 0.25], ["O", "8c", 0.161, 0.2181, 0.9515]], "relaxed_in": "r²SCAN", "starting_structure": "a calculated one from the Materials Project"}, "values": {"bulk_modulus_GPa": 20.4, "shear_modulus_GPa": 28.4, "young_modulus_GPa": 58.2, "poisson_ratio": 0.02, "elastically_stable": true, "elastic_constants_GPa": {"C11": 66.0, "C12": -6.7, "C13": -28.4, "C22": 79.9, "C23": 27.1, "C33": 70.6, "C44": 35.2, "C55": 27.1, "C66": 17.1}, "density_g_per_cm3": 2.23, "hydrostatic_bulk_modulus_GPa": 18.5, "bulk_modulus_bounds_GPa": [18.5, 22.3], "shear_modulus_bounds_GPa": [25.9, 30.8], "universal_anisotropy_index": 1.1, "bulk_over_shear_modulus": 0.72, "young_moduli_along_x_y_z_GPa": [54.3, 69.2, 51.0], "linear_compressibilities_along_x_y_z_per_TPa": [25.1, 7.35, 21.5], "longitudinal_sound_speed_km_per_s": 5.11, "transverse_sound_speed_km_per_s": 3.56, "mean_sound_speed_km_per_s": 3.87, "debye_temperature_K": 469, "minimum_lattice_thermal_conductivity_W_per_m_K": 1.1}, "measured": ["Measured on SiO2 (amorphous): Debye temperature 492 K (low-temperature limit).", "Measured on SiO2 (α, P3121): Debye temperature 572 K (calorimetric, from low-temperature specific heat).", "Measured on SiO2 (amorphous): Debye temperature 494 K (from elastic constants, calculated from average sound velocity).", "Measured on SiO2 (amorphous): Poisson's ratio 0.17 (glass).", "Measured on SiO2 (amorphous, vitreous): Poisson's ratio 0.17 (298 K).", "Measured on SiO2 (amorphous, fused quartz): Young's modulus 72.4 GPa.", "Measured on SiO2 (amorphous): Young's modulus 73 GPa (bulk).", "Measured on SiO2 (amorphous): Young's modulus 70 GPa (bulk).", "Measured on SiO2 (amorphous): bulk modulus 36.9 GPa.", "Measured on SiO2 (amorphous): bulk modulus 38 GPa (293 K).", "Measured on SiO2 (amorphous, silica glass): bulk modulus 37 GPa.", "Measured: density 2.26 g/cm³ (α-tridymite, natural mineral).", "Measured: density 2.26 g/cm³ (α-tridymite).", "Measured on SiO2 (amorphous): longitudinal speed of sound 5.96 km/s (typical value for silica optical fibre).", "Measured on SiO2 (amorphous, fused quartz): longitudinal speed of sound 5.96 km/s.", "Measured on SiO2 (amorphous): longitudinal speed of sound 5968 m/s (293 K, fused silica).", "Measured on SiO2 (C2/c): mean speed of sound 5.042 km/s (measured elastic constants).", "Measured on SiO2 (amorphous, glass): shear modulus 31 GPa.", "Measured on SiO2 (amorphous): shear modulus 30 GPa (quartz fiber).", "Measured on SiO2 (P3121): shear modulus 44.3 GPa (295 K, Voigt-Reuss-Hill average of measured elastic constants).", "Measured on SiO2 (amorphous): transverse speed of sound 3764 m/s (293 K, fused silica).", "Measured on SiO2 (amorphous): transverse speed of sound 3764 m/s (293 K).", "Measured on SiO2 (amorphous): transverse speed of sound 3.76 km/s."], "ground_state": {"method": "r²SCAN", "program": "dft", "energy_above_hull_meV_per_atom": 9, "magnetic_order": "none"}, "notes_on_the_results": {"notes": ["The remaining notes are on the crystal's structure and ground state.", "The crystal's relaxation began in space group P2_1 with 12 atoms in the primitive cell, and ended within 0.03 Å of the higher symmetry of space group C222_1.", "The crystal lies 9 meV per atom above another structure of this formula, a measured one (COD 9005017) in space group P3_221."]}, "run_times": {"this_property": ["r²SCAN relaxation in a fixed cell for the elastic constants, 9 runs (12 atoms, 108 k-points): from 6 s (1 step) to 22 s (8 steps) on 16 vCPUs (AMD EPYC), summing to 2.3 min."]}}